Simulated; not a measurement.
{"formula": "CsBa2YI8", "space_group": "P2/m", "property": "orbital make-up of the electronic states", "method": {"name": "r²SCAN+rVV10, with Löwdin's projections of the states", "program": "our DFT code", "known_error": "In our tests on 61 crystals, our DFT code and VASP agreed within 0.05 eV on a centre and 1 point on a share nine times in ten, but another choice of orbitals often changes a share by 10 to 60% of itself, and typically moves a centre by 0.1 eV, or by 0.3 for an early metal's d and 0.7 for a metal's p."}, "notes": ["Our DFT code projects the states on free atoms' orbitals, made orthogonal by Löwdin's method, and our own script averages over energy, so counts and shares are approximate.", "A shell's centre is the mean energy of the middle 80% of its filled states, over all its element's atoms, and its marks are the means around their 10% and 90% points. Its count includes its share of the bonds, so a formally empty shell has one too.", "Energies are from the valence-band top, and states are counted down to −17 eV. A shell may have gaps between its marks, so its centre is a mean and needn't be a level. Weight in a distant band can pull a mark far out, and the centre too.", "The shares of the highest filled and the lowest empty state are means over any states that are degenerate with them. Those within 0.3 eV can differ, since a flatter band nearby can outweigh that state.", "The rest of the states lies in shells that aren't named, such as most elements' outer s, or in no orbital, as between the atoms. Most metals' empty p shells aren't projected on, so their neighbours' counts and shares take in part of that weight.", "The empty d shell of Ba is projected on for the shares, and not for the counts.", "The empty d shell of Cs isn't projected on, so the other atoms' shares take in part of that weight.", "The d shells of Ba and Y are wide enough to take in part of the neighbours' states, so their weight in the filled states can be too high.", "These states are calculated without spin–orbit coupling, which would split Ba 5p, Cs 5p and I 5p.", "The remaining notes are on the crystal's structure and ground state.", "The gap of a halide in r²SCAN+rVV10 is typically 25 to 35% too narrow, by our tests.", "With spin–orbit coupling a gap in r²SCAN+rVV10 is usually too narrow, so it needn't be nearer the real one than the gap without."], "values": {"filled_shells": {"Cs 5p": {"electrons_per_atom": 6.0, "centre_eV": -7.25, "lower_mark_eV": -7.3, "upper_mark_eV": -7.2}, "Ba 5p": {"electrons_per_atom": 6.0, "centre_eV": -12.61, "lower_mark_eV": -12.8, "upper_mark_eV": -11.6}, "Y 4d": {"electrons_per_atom": 1.7, "centre_eV": null, "lower_mark_eV": null, "upper_mark_eV": -1.3}, "I 5p": {"electrons_per_atom": 5.6, "centre_eV": -1.37, "lower_mark_eV": -2.4, "upper_mark_eV": -0.5}}, "shares_within_0.3_eV_of_the_valence_band_top_percent": {"I 5p": 94, "Ba 5d": 3, "the rest": 2}, "shares_within_0.3_eV_of_the_conduction_band_bottom_percent": {"Y 4d": 79, "I 5p": 8, "Ba 5d": 7, "the rest": 6}, "shares_of_the_highest_filled_state_percent": {"I 5p": 94, "Ba 5d": 4, "the rest": 2}, "shares_of_the_lowest_empty_state_percent": {"Y 4d": 73, "Ba 5d": 17, "I 5p": 3, "the rest": 7}}, "structure": {"cell": {"a": 7.646, "b": 10.504, "c": 7.609, "beta": 90.77}, "sites": [["Cs", "1a", 0, 0, 0], ["Ba", "2l", 0.5, 0.2542, 0.5], ["Y", "1b", 0, 0.5, 0], ["I", "2m", 0.2457, 0, 0.4109], ["I", "2n", 0.2236, 0.5, 0.341], ["I", "4o", 0.2416, 0.2971, 0.8641]], "relaxed_in": "r²SCAN+rVV10", "starting_structure": "a calculated one from the Alexandria database"}, "ground_state": {"method": "r²SCAN+rVV10", "program": "our DFT code", "energy_above_hull_meV_per_atom": 109, "magnetic_order": "none"}, "notes_on_the_results": {"notes": ["Part of Y 4d lies far down, among the s bands, which pull its lower mark down to −10.0 eV, and can pull its centre too, which comes out at −2.65 eV, so neither is given as a value.", "The highest energy at which Cs 5p holds most of the states is −7.20 eV, and the next band begins 4.10 eV above that. The highest energy at which Ba 5p holds most of the states is −12.50 eV, and the next band begins 0.55 eV above that."]}, "run_times": {"this_property": ["Our DFT code, r²SCAN+rVV10 single point with density of states, 2 runs (12 atoms, 48 k-points, 384-point k-mesh for the density of states): 34 s to 1.9 min each on 16 vCPUs.", "Of these, the runs added for the analysis of the shells (methods run: r²SCAN+rVV10) used 9.1 vCPU-minutes.", "Of these, the runs added for the analysis of the band edges (methods run: r²SCAN+rVV10) used 30 vCPU-minutes.", "A calculation may also rest on runs that weren't added for it."]}}